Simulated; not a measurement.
{"film": "amorphous Ga–Zn oxide (Ga:Zn = 2:1)", "defect": "one added H", "method": "Plane-wave PAW DFT in VASP 6.6.1, with the potentials In_d, Ga_d_GW, Zn, O and H, at 450 eV, in a periodic amorphous cell of about 72 metal atoms, made self-consistent at the one k-point (¼, ¼, ¼). Each run begins with a rough one in PBEsol, which in a charged cell gives a BRMIX warning, as it starts from neutral atoms. Every run is a single point at a structure that r²SCAN relaxed in our DFT code, in a cell that a learned potential had quenched. A defect's structure is a minimum from a search about one site. It needn't be the lowest there, nor its charge the stable one. The cell has one defect for about 100 O, and a uniform background cancels any charge. Its O are matched to the perfect film's by the least movement, which also names any vacant site, and a distance from the defect is from the nearest of that site and its H. r²SCAN and LAK are meta-GGAs, and HSE06 is a screened hybrid. A shift is a core electron's binding energy, as XPS sees it, less its element's mean in the perfect cell. An initial-state shift has no hole, and is that of the depth of r²SCAN's 1s level, for the metals too. A shift with the hole comes from the cost in total energy of taking an electron from one atom's O 1s, In 3d, Ga 2p or Zn 2p shell and out of the cell, while the valence electrons relax, without spin, and the atoms and the other core electrons are held. That cost less the 1s level's depth is set against its mean over eight O, or two atoms of that metal, drawn at random from the perfect cell, and the difference is added to the initial-state shift. A defect's cell is aligned with the perfect one on the levels of the half of the atoms that lie furthest from the defect. The atoms described are any hydroxyl's O, the nearest metal to any H on metal and, where electrons are trapped, the nearby metal or pair of metals whose spheres gain most s electrons in r²SCAN. Beside an H, those must also match the metals that hold the electrons in our DFT code. If that leaves no O or no metal, the most changed one is added, which is that within 4 Å whose 1s level the defect moves most, up or down. In, Ga and Zn count as bonded to O within 2.65, 2.35 and 2.5 Å, and to H within 2.45, 2.2 and 2.25, and H to O within 1.3.", "film's_making": "The film is modelled by 8 cubic, periodic and stoichiometric cells of 168 atoms, with no surface and no hydrogen of their own. A learned potential cooled each from a melt, at 10 K/ps from 1,900 to 700 K, at no pressure. r²SCAN relaxed the cells to zero pressure, though a cube keeps a shear stress of about 1 GPa, and aged them: it put a vacancy (neutral, and +2) or a proton at each O, or a hydride beside each metal atom, relaxed, undid that and relaxed again, and kept any form that was over 0.04 eV lower with no O–O or metal–metal bond. A wider search can still find lower ones. A sputtered or ALD film isn't made so, and its structure may differ.", "known_errors": "An initial-state shift can have the wrong sign beside a defect: in our first 450 or so defects, r²SCAN's hole added 0.4 to 1.0 eV at a hydroxyl, and took 0.3 to 1.0 eV from a metal with trapped electrons, 0.2 ± 0.1 from a hydride's metal and 0.1 ± 0.2 from an O beside a vacancy. Beside a charged defect that was alone, with no free carriers, the shifts would be roughly 0.2 eV higher for each positive charge and lower for each negative one, which can be 100% of them, and that isn't added. The few drawn atoms leave the zero of the shifts with a hole unsure by about 0.04 eV, or 8% of a shift of 0.5 eV. In five defects' cells, a cutoff of 600 eV or four k-points moved r²SCAN's shifts by at most 0.01 eV, or 2% of their mean size. Between gases, such shifts were within about 5% of those of PySCF with all electrons, though each metal had only two or three gases. No larger cell was tried, and no second code has repeated a film.", "lab_check": "Against hydroxyls' measured O 1s shifts in eight crystalline hydroxides and oxyhydroxides, r²SCAN's were 14% (0.16 eV) off on average, mostly too small, which passes our bar of 25%. LAK's and HSE06's were 12% off. In amorphous InGaZnO₄, ZnGa₂O₄ and ZnAl₂O₄, seven separations of O 1s from a metal's line, less the same in that metal's own oxide, were 92% (0.23 eV) off in r²SCAN, which misses that bar, though the sources themselves scatter by 0.1 to 0.3 eV. The shifts of metal–metal bonds in GaSe and InSe had the right sign and were 33% too small, but are too few for a test. No shift at a vacancy or a hydride was checked.", "series": "XPS shifts: added H atoms in amorphous Ga–Zn oxide (Ga:Zn = 2:1)", "cell": {"name": "cell 6, site 94", "atoms_with_no_defect": "Ga48 Zn24 O96", "side_Å": 12.84, "film's_density_g/cm³": 5.08}, "charge": "+1", "hydrogen_is": "a hydroxyl", "atoms_within_4_Å_of_the_defect_or_described_below,_by_their_numbers_in_this_cell,_xyz_in_Å": "H 168: 0.00 0.00 0.00; O 124: 0.13 0.97 -0.19; O 74: -0.61 -1.43 0.59; Ga 21: -1.67 1.66 -0.33; Zn 62: -1.36 -0.33 2.02; Ga 25: 1.05 -2.21 0.44; Ga 5: 1.62 1.95 0.49; O 93: 2.47 -1.11 0.86; O 94: -2.59 0.89 1.05; O 107: -2.22 0.91 -1.94; O 128: -0.08 0.69 3.11; O 115: 1.72 -2.48 -1.29; Zn 67: -2.09 -2.61 -0.12; O 84: 0.69 3.16 1.51; Zn 66: -1.17 0.09 -3.41; O 148: 2.44 2.47 -1.06; O 164: 2.92 1.48 1.74; Zn 64: 1.78 1.77 -2.87; O 143: -1.58 3.45 -0.47; Zn 70: 1.50 -1.77 -3.09; Ga 28: 3.24 -0.28 2.29; O 78: -2.84 -2.13 -1.81", "atoms": [{"line": "O 1s of atom 124", "is": "a hydroxyl's O", "neighbours_(and_how_many_O_each_metal_has)": "Ga at 1.90 Å (4 O), Ga at 1.93 Å (4 O); H at 1.000 Å", "from_the_defect_Å": 1.0, "in_the_perfect_film": "Ga at 1.80 Å (4 O), Ga at 1.83 Å (4 O)", "moved_from_there_Å": 0.13, "initial-state_shift_in_r²SCAN_eV": 1.38, "of_which_the_change_from_the_perfect_film_eV": 1.86, "shift_with_the_hole_eV": {"r²SCAN": 1.9, "LAK": 2.03, "HSE06": 1.95}}, {"line": "Ga 2p of atom 5", "is": "the most changed metal within 4 Å", "neighbours": "O at 1.82, 1.84, 1.86 and 1.90 Å; nearest metal Ga at 3.02 Å", "from_the_defect_Å": 2.58, "in_the_perfect_film": "O at 1.80, 1.86, 1.87 and 1.89 Å; nearest metal Ga at 3.02 Å", "moved_from_there_Å": 0.06, "initial-state_shift_in_r²SCAN_eV": 0.7, "of_which_the_change_from_the_perfect_film_eV": 0.61, "shift_with_the_hole_eV": {"r²SCAN": 0.73, "LAK": 0.73, "HSE06": 0.77}}], "other_atoms_within_4_Å": {"columns": "the atom (and its neighbours), its distance from the defect in Å, its initial-state shift in r²SCAN, and the change in that from the perfect film, in eV", "rows": ["O 74 (GaZn2) 1.66 0.39 0.63", "Ga 21 (4 O) 2.37 0.35 0.61", "Zn 62 (4 O) 2.46 0.32 0.40", "Ga 25 (4 O) 2.48 0.14 0.21", "O 93 (Ga2Zn) 2.84 0.03 0.14", "O 94 (Ga2Zn) 2.93 0.44 0.34", "O 107 (Ga2Zn2) 3.09 0.46 0.13", "O 128 (Ga2Zn) 3.19 0.45 0.10", "O 115 (Ga2Zn2) 3.28 -0.07 0.08", "Zn 67 (4 O) 3.34 0.06 0.22", "O 84 (Ga2Zn) 3.57 0.24 0.20", "Zn 66 (4 O) 3.61 0.60 0.14", "O 148 (Ga3Zn) 3.63 0.57 0.12", "O 164 (Ga3) 3.71 0.73 0.17", "Zn 64 (5 O) 3.81 0.07 0.04", "O 143 (Ga2Zn) 3.83 -0.06 0.23", "Zn 70 (4 O) 3.87 -0.12 0.05", "Ga 28 (4 O) 3.98 0.09 0.08", "O 78 (GaZn2) 3.98 -0.46 0.05"]}, "initial-state_shifts_in_r²SCAN_of_the_cell's_95_O_other_than_a_hydroxyl's": {"mean_change_from_the_perfect_film_of_the_11_within_4_Å_eV": 0.2, "greatest_eV": {"here": 0.83, "at_the_same_sites_in_the_perfect_film": 0.83}, "number_over_+0.8_eV": {"here": 2, "at_the_same_sites_in_the_perfect_film": 2}}, "rough_addition_to_the_shifts_beside_the_defect_if_it_were_alone,_with_no_background_or_free_carriers,_as_a_point_charge_in_the_film's_calculated_static_permittivity_eV": 0.25, "mean_seconds_for_one_hole_on_16_vCPUs,_with_the_last_two_starting_from_r²SCAN's_orbitals": {"the start in PBEsol": 240, "r²SCAN": 312, "LAK": 332, "HSE06": 2737}, "run_times": ["r²SCAN ground state, with core levels and field gradients, in VASP, 2 runs (168 to 169 atoms): 411 to 504 s each on 16 vCPUs (Intel Xeon).", "single points with a core hole in r²SCAN, then LAK, then HSE06, in VASP, 2 runs (169 atoms): 3,459 to 3,784 s each on 16 vCPUs (AMD EPYC, Intel Xeon).", "LAK ground state, with core levels and field gradients, in VASP (169 atoms): 612 s on 16 vCPUs (Intel Xeon).", "HSE06 ground state, with core levels and field gradients, in VASP (169 atoms): 3,010 s on 16 vCPUs (AMD EPYC)."]}